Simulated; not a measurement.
{"film": "amorphous In–Ga–Zn oxide (In:Ga:Zn = 5:1:6)", "defect": "one H in an oxygen vacancy", "series": "Single H atoms in oxygen vacancies in amorphous In–Ga–Zn oxide (In:Ga:Zn = 5:1:6), from site to site", "method": "Plane-wave PAW DFT in our DFT code, at the one k-point (¼, ¼, ¼) and at the film's own fixed lattice. r²SCAN found the structures, with the middle of a smooth cutoff at 330 eV in the searches and then at 540 eV. HSE06, DD-PBE0 and HISS are single points at those structures, at 510 eV. DD-PBE0 has 1/ε∞ = 0.256 of exact exchange, by the film's calculated ε∞, and HISS is a double range-separated hybrid. An even number of electrons was relaxed without spin, and then tested for a lower magnetic state in r²SCAN, but in the hybrids only at saddles with a narrow gap. \"HSE06, relaxed\" is no single point, but has each structure converged again in HSE06. At each charge DFT relaxed starting structures about the site, and for a full shell that stayed there a learned potential proposed more. The lowest form at the site was taken, which needn't be the lowest in the cell. Where hops were searched, it then settled, step by step, into any lower minimum that it reaches with its electrons kept, either over less than 0.2 eV or, if that minimum is no hop away, by a way no higher than its lowest hop. Values are for the settled form unless they say otherwise. Only forms with the H on metal were searched, and a hydroxyl beside trapped electrons may lie lower. Further electrons count as the defect's if a metal within 4.2 Å of the H has a good share of them, so their trap may be a new bond beside it. Some starts at −1 moved metals or an O by 1 to 3 Å to make room for one, and how fast such a form arises is unknown. The learned potential followed up only the first round of those starts, and only where that gave a new or lower form. A formation energy has the Fermi level at the conduction edge, counts O from ½O₂ and H from ½H₂ at rest, and has Kumagai and Oba's correction for a charge's images. A level (q/q′) is the Fermi level at which those charges tie. Levels are counted from the same method's conduction edge in the perfect cell, with its atoms at rest, so a negative one is in the gap and a positive one in the band. That edge is at Γ, from a 2×2×2 mesh. Electrons that spread over more than a quarter of the atoms are the band's, and give no value. Atoms' shares and charges, lengths and harmonic wavenumbers are r²SCAN's. A free energy adds the ideal gas and three modes for each atom that comes or goes, and no other change in the film's vibrations or edges. To see whether the glass itself had relaxed, each full shell's form was undone, with any missing O put back in the best of up to 25 holes. A form one hop away wasn't, and may include such a gain. It's the end of one of the lowest few hops, and others may end lower. In, Ga and Zn count as bonded to O within 2.65, 2.35 and 2.5 Å, and to H within 2.45, 2.2 and 2.25. A bond to O is broken or made if it passes that by 0.15 Å on both sides. Coordinates are in Å from the O, the vacant site, the H or the middle of two H.", "film's_making": "The film is modelled by 7 cubic, periodic and stoichiometric cells of 162 atoms, with no surface and no hydrogen of their own. A learned potential cooled each from a melt, at 10 K/ps from 1,900 to 700 K, at no pressure. 1 more of this film's cells was dropped for beginning to crystallise. r²SCAN relaxed the cells to zero pressure, though a cube keeps a shear stress of about 1 GPa, and aged them: it put a vacancy (neutral, and +2) or a proton at each O, or a hydride beside each metal atom, relaxed, undid that and relaxed again, and kept any form that was over 0.04 eV lower with no O–O or metal–metal bond. A wider search can still find lower ones. A sputtered or ALD film isn't made so, and its structure may differ.", "known_errors": "At 34 sites r²SCAN's search was repeated with twice the effort and another seed. Of their 60 forms, 49 kept their energy within 0.05 eV. Seven came out lower, by up to 0.4 eV (about 30% of r²SCAN's gap), and four higher, by up to 0.75. Forms in five compositions were relaxed again in cells eight times as large, in r²SCAN at the lower cutoff and with no new search. Some bare vacancies then gave their electrons to the band, and fell by 0.4 to 1.5 eV (30% of r²SCAN's gap or more), so the small cell can hold forms that a film wouldn't. They were all three neutral ones whose filled level lay within 0.3 eV of the conduction edge, three of 13 from there to 0.7, and seven of nine at +1 within 0.6, but none of 13 deeper forms. With electrons kept at the defect, 39 levels moved by 0.05 eV (root mean square; 4% of that gap), and 81 formation energies by 0.06, but 20 others, in which more than five atoms move over 0.5 Å, by 0.18 (15%). At the same structures, 16 r²SCAN levels differed in VASP by 0.04 eV, and 40 formation energies by 0.07 (root mean squares; 3 and 5% of the gap). From each method's conduction edge, 29 levels lay on average 0.57 eV higher in r²SCAN than in the RPA with G₀W₀'s edge, and 0.40 higher in HSE06 (19 and 14% of G₀W₀'s gap). DD-PBE0's and HISS's differed from the RPA's by 2 and 5% of it (root mean squares), though their gaps are 17% wider. Those tests were made before starts that rearrange the film were added at −1. With about twice the starts, that form's energy then stayed within 0.05 eV at 11 of 16 sites, fell at two, by up to 0.7 eV (about half of r²SCAN's gap), and rose at three, by up to 0.5. In cells eight times as large, 20 forms with two electrons trapped beside one H were relaxed again too. Five of the nine whose filled level lay over r²SCAN's conduction edge or within 0.3 eV of it gave them to the band, but none of 11 deeper ones. With their electrons kept, their levels moved by 0.05 eV (root mean square; 3% of r²SCAN's gap). ", "lab_check": "We found no measured thermodynamic level or formation energy of this defect in an amorphous film, so those and their trends with composition are unchecked. In crystalline ZnO, r²SCAN makes H on an O site a shallow donor, as is observed. Five of hydrogen's harmonic wavenumbers in crystalline ZnO and In₂O₃ were 5.3% from measured ones in r²SCAN (root mean square, with the stretches' anharmonicity taken out), which just misses our bar of 5%. This defect's two were 8% low and 5% high. HSE06's gap of amorphous InGaZnO₄ is 21% under measured ones, and DD-PBE0's and HISS's are 8 to 9% over.", "cell": {"atoms": "In30 Ga6 Zn36 O90", "side_Å": 12.73, "film's_density_g/cm³": 6.14}, "site": "cell 7, site 101 (In2Zn2), an O that was chosen at random, apart from its cell's others", "that_O_in_the_perfect_film": {"its_metals_(and_how_many_O_each_has)": "In at 2.03 Å (5 O), Zn at 2.05 Å (5 O), In at 2.09 Å (5 O), Zn at 2.44 Å (6 O)", "Bader_charge_e": -1.28, "electron's_potential_energy_over_the_mean_at_O_eV": 0.3, "atoms_within_3.5_Å_xyz": "O 0.00 0.00 0.00; In -1.82 -0.57 0.70; Zn 0.69 1.88 -0.45; In 0.16 -0.56 -2.01; Zn 0.59 -2.21 0.85; O 1.82 0.78 -1.73; O 0.28 -2.55 -1.22; Zn 2.84 -0.19 -0.34; O 0.76 -0.94 2.63; O -1.39 -2.59 0.85; O 0.84 2.64 1.34; O -0.99 2.83 -0.78; O -2.36 -1.51 -1.57; O -1.51 0.77 -2.74; O 2.56 -1.99 0.59; Zn -2.49 1.74 -1.33; In 1.32 1.25 2.83; O -3.38 0.60 0.10; O 3.04 0.67 1.46; O -2.23 -0.22 2.66"}, "cell's_gap_eV": {"r²SCAN": 1.12, "HSE06": 2.21, "DD-PBE0": 2.95, "HISS": 3.11, "HSE06, relaxed": 2.25}, "calculated_static_permittivity_in_the_correction": 13.6, "charges": [{"charge": "+1", "starting_structures": "28", "hydrogen_is": "H on metal", "hydrogen": [{"nearest_O_Å": 2.451, "its_metals": "In at 1.77 Å (4 O), In at 2.05 Å (5 O), Zn at 2.22 Å (4 O)", "Bader_charge_e": -0.43}], "from_the_chosen_site_Å": 0.44, "film's_change": {"furthest_move": "Zn by 0.87 Å", "move_over_0.5_Å": "1 Zn, 1 O and 1 In", "bonds_broken": "1 Zn–O", "bonds_made": "1 In–O and 2 Zn–O"}, "atoms_within_3.5_Å_xyz": "H 0.00 0.00 0.00; In -1.18 -0.64 1.15; In 0.19 -0.80 -1.87; Zn 1.04 1.91 -0.45; O 1.91 0.46 -1.46; O -0.73 2.63 -0.58; Zn -2.19 1.48 -1.10; O -1.20 0.65 -2.53; O 0.82 -1.03 2.58; O 0.55 -2.70 -0.98; O -2.90 0.29 0.35; O 1.09 2.34 1.46; Zn 0.86 -2.76 1.03; O -1.99 -1.75 -1.57; O -1.14 -2.73 1.04; Zn 3.09 -0.49 -0.18", "H's_wavenumbers_cm⁻¹": [1664, 817, 599], "formation_energy_eV": {"r²SCAN": 2.29, "HSE06": 2.26, "DD-PBE0": 2.59, "HISS": 2.75, "HSE06, relaxed": 2.28}, "of_which_the_images'_correction_in_r²SCAN_eV": 0.1, "a_lower_form_one_hop_away": {"hop": "from H on metal to a hydroxyl", "barrier_in_r²SCAN_eV": 1.04, "formation_energy_eV": {"r²SCAN": 2.07, "HSE06": 1.94, "DD-PBE0": 2.29, "HISS": 2.64, "HSE06, relaxed": 1.98}}, "to_add_for_a_free_energy_eV": {"for its O, against 0.2 bar of O₂": {"100 °C": -0.39}, "for its H, against 0.05 bar of H₂": {"100 °C": 0.31}, "note": "Those two gases can't be in equilibrium together. In H₂, water sets a far lower potential for O, which wasn't calculated."}}, {"charge": "0", "starting_structures": "11, of which 8 gave electrons to the conduction band", "hydrogen_is": "H on metal", "hydrogen": [{"nearest_O_Å": 2.446, "its_metals": "Zn at 1.58 Å (3 O), In at 2.00 Å (4 O)", "Bader_charge_e": -0.43}], "trapped_electrons": {"of_the_highest_filled_level": "In with 3 O has 28% (and gains 0.48 e), In with 4 O has 6% (and gains 0.17 e)", "closest_of_those_metals": "In–In at 3.18 Å, against 3.36 in the perfect film"}, "from_the_chosen_site_Å": 1.48, "film's_change": {"furthest_move": "O by 1.33 Å", "move_over_0.5_Å": "1 O and 1 Zn", "bonds_broken": "1 Zn–O"}, "trapped_electrons'_Kohn–Sham_level_eV": {"r²SCAN": -0.17, "HSE06": -0.73, "DD-PBE0": -1.44, "HISS": -1.33, "HSE06, relaxed": -0.67}, "formation_energy_eV": {"r²SCAN": 4.44, "HSE06": 4.37, "DD-PBE0": 4.39, "HISS": 4.74, "HSE06, relaxed": 4.36}}, {"charge": "−1", "starting_structures": "126, of which 90 gave electrons to the conduction band, 1 went to another place or bonding and 2 trapped their charge elsewhere in the film", "hydrogen_is": "H on metal", "hydrogen": [{"nearest_O_Å": 2.688, "its_metals": "In at 1.76 Å (4 O), Zn at 1.97 Å (3 O)", "Bader_charge_e": -0.42}], "trapped_electrons": {"of_the_highest_filled_level": "Zn with 3 O has 18% (and gains 0.54 e), In with 4 O has 11% (and gains 0.47 e), Zn with 3 O has 7% (and gains 0.21 e)", "closest_of_those_metals": "Zn–In at 2.58 Å, against 3.18 in the perfect film"}, "from_the_chosen_site_Å": 0.4, "film's_change": {"furthest_move": "O by 1.74 Å", "move_over_0.5_Å": "1 O and 1 In", "bonds_broken": "1 In–O and 2 Zn–O", "bonds_made": "1 In–O and 1 Ga–O"}, "atoms_within_3.5_Å_xyz": "H 0.00 0.00 0.00; In -1.41 -0.78 0.70; Zn 1.06 1.57 -0.54; O -0.65 2.50 -0.75; In 1.49 -0.96 -2.05; O 1.13 2.26 1.34; Zn -2.25 1.48 -1.23; Zn 0.91 -2.67 0.98; O 0.63 -2.78 -1.09; O 1.04 -1.15 2.64; Zn 3.07 -0.38 -0.09; O -3.11 0.34 0.24; O -1.51 0.54 -2.70; O -1.06 -2.83 0.94; O -2.21 -1.80 -1.39; O -1.88 -0.49 2.69", "H's_wavenumbers_cm⁻¹": [1643, 623, 512], "trapped_electrons'_Kohn–Sham_level_eV": {"r²SCAN": -0.23, "HSE06": -0.84, "DD-PBE0": -1.54, "HISS": -1.39, "HSE06, relaxed": -0.84}, "formation_energy_eV": {"r²SCAN": 4.46, "HSE06": 4.15, "DD-PBE0": 3.84, "HISS": 4.2, "HSE06, relaxed": 4.11}, "of_which_the_images'_correction_in_r²SCAN_eV": 0.1, "to_add_for_a_free_energy_eV": {"for its O, against 0.2 bar of O₂": {"100 °C": -0.39}, "for its H, against 0.05 bar of H₂": {"100 °C": 0.28}, "note": "Those two gases can't be in equilibrium together. In H₂, water sets a far lower potential for O, which wasn't calculated."}}], "level_(+1/−1)_from_the_conduction_edge_eV": {"r²SCAN": 1.08, "HSE06": 0.94, "DD-PBE0": 0.62, "HISS": 0.73, "HSE06, relaxed": 0.91}, "that_level_with_the_lower_forms_one_hop_away_eV": {"r²SCAN": 1.19, "HSE06": 1.1, "DD-PBE0": 0.78, "HISS": 0.78, "HSE06, relaxed": 1.07}, "stable_charge_at_the_conduction_edge,_before_any_hop": {"r²SCAN": "+1", "HSE06": "+1", "DD-PBE0": "+1", "HISS": "+1", "HSE06, relaxed": "+1"}, "those_methods_agree_on_it": true, "formation_energy_of_this_site's_vacancy_with_no_H,_before_any_settling_elsewhere,_by_charge_eV": {"+2": {"r²SCAN": 2.62, "HSE06": 2.71, "DD-PBE0": 3.38, "HISS": 3.59, "HSE06, relaxed": 2.75}, "0": {"r²SCAN": 2.67, "HSE06": 2.42, "DD-PBE0": 2.45, "HISS": 2.86, "HSE06, relaxed": 2.42}}, "energy_of_filling_it_from_H₂,_for_each_H,_with_electrons_at_the_conduction_edge_eV": {"from charge 0 to +1": {"r²SCAN": -0.38, "HSE06": -0.16, "DD-PBE0": 0.14, "HISS": -0.11, "HSE06, relaxed": -0.13}, "from charge +2 to +1": {"r²SCAN": -0.32, "HSE06": -0.45, "DD-PBE0": -0.79, "HISS": -0.85, "HSE06, relaxed": -0.46}}, "notes": ["At charge +1, the film doesn't go back once the defect is undone, but in r²SCAN stays 0.08 eV over where it began.", "At charge 0, in r²SCAN, the highest filled level lies over the conduction edge or within 0.6 eV of it, so in a larger cell the band may take its electrons.", "At charge −1, in r²SCAN, the highest filled level lies over the conduction edge or within 0.3 eV of it, so in a larger cell the band may take its electrons."], "note_on_the_runs": "A run of rough relaxations has up to four, with the time of all and the steps of the longest.", "run_times": ["rough r²SCAN relaxations of a search, in our DFT code, 22 runs (162 atoms): 48 to 713 s each on 8 vCPUs (AMD EPYC).", "relaxations with a learned potential, and not DFT, 2 runs (162 atoms): 6 to 7 s each on one shared H100.", "rough r²SCAN relaxations of a search, in our DFT code, 56 runs (162 atoms): 86 to 1,726 s each on 4 vCPUs (AMD EPYC, AMD EPYC 9755, Intel Xeon).", "r²SCAN relaxation and single point, in our DFT code, 5 runs (162 atoms): 218 to 415 s each on 8 vCPUs (AMD EPYC, AMD EPYC 9755, Intel Xeon).", "single points in HSE06, DD-PBE0, HISS, with the search for lower states, in our DFT code, 3 runs (162 atoms): 38 to 91 s each on one H100.", "HSE06 relaxation and single point, in our DFT code, 3 runs (162 atoms): 24 to 50 s each on one H100.", "single points in HSE06, DD-PBE0, HISS, with the search for lower states, in our DFT code, 2 runs (162 atoms): 35 to 44 s each on one H200.", "HSE06 relaxation and single point, in our DFT code, 2 runs (162 atoms): 24 to 25 s each on one H200.", "r²SCAN force constants by finite differences, in our DFT code, 3 runs (162 atoms): 234 to 281 s each on 8 vCPUs (AMD EPYC, AMD EPYC 9755).", "the molecule O₂ in each method, in our DFT code (2 atoms): 66 s on one H200.", "the molecule H₂ in each method, in our DFT code (2 atoms): 73 s on one H200.", "r²SCAN relaxation and single point, in our DFT code (162 atoms): 15 s on one H200.", "single points in r²SCAN, HSE06, DD-PBE0, HISS, with the search for lower states, in our DFT code (162 atoms): 116 s on one H200.", "single points in HSE06, with the search for lower states, in our DFT code (162 atoms): 35 s on one H200."]}